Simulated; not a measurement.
{"formula": "LiP5", "space_group": "Pna2_1", "property": "relaxed structure and formation energy", "method": {"name": "r²SCAN", "program": "dft", "known_error": "On compounds other than oxides and halides in our tests, it missed measured formation enthalpies by 0.06 eV per atom and volumes by 1.6% on average. Its competing phases and elements may have used any of our builds. Put on one zero, their energies agreed within 0.13 meV per atom in nine of ten, but about one magnetic run in fifty ended in another state."}, "notes": ["The hull is built from a list of measured and predicted phases of these elements, in the same method. Most of those were relaxed by a learned potential and then loosely by DFT, which in a few left the potential's cell as it was.", "A label such as P1 counts that element's sites, in the structure's order.", "The formation energy is relative to bcc Li and black P (measured enthalpies usually start from red P or else from white P, which lies higher).", "The gap in r²SCAN is typically 20 to 30% too narrow, by our tests."], "structure": {"cell": {"a": 10.52, "b": 6.689, "c": 6.588}, "sites": [["Li", "4a", 0.0781, 0.0373, 0], ["P", "4a", 0.0854, 0.5836, 0.3738], ["P", "4a", 0.0927, 0.5953, 0.858], ["P", "4a", 0.1304, 0.1105, 0.6306], ["P", "4a", 0.1915, 0.4459, 0.1154], ["P", "4a", 0.1919, 0.4214, 0.6154]], "relaxed_in": "r²SCAN", "before_relaxation": {"source": "a measured one from the Crystallography Open Database", "space_group": "Pna2_1", "cell": {"a": 10.439, "b": 6.584, "c": 6.545}, "sites": [["Li", "4a", 0.103, 0.069, 0], ["P", "4a", 0.085, 0.586, 0.344], ["P", "4a", 0.0928, 0.5997, 0.825], ["P", "4a", 0.1292, 0.1104, 0.599], ["P", "4a", 0.1911, 0.4442, 0.083], ["P", "4a", 0.1937, 0.4214, 0.584]]}}, "values": {"formation_energy_eV_per_atom": -0.252, "energy_above_hull_meV_per_atom": 13, "cohesive_energy_eV_per_atom": 3.34, "band_gap_eV": 1.51, "gap_is_direct": true, "least_direct_gap_eV": 1.51, "density_g_per_cm3": 2.32, "volume_Å3_per_atom": 19.32, "magnetic_order": "none", "dimensions_of_bonding": 3, "is_polar": true, "nearest_neighbours_Å": {"P–P": 2.18, "Li–P": 2.54}, "neighbours": {"Li": "6 P (3 at 2.54 to 2.65 and 3 at 3.08 to 3.18 Å) [2 more P at 3.56 to 3.65 Å]", "P1": "3 P at 2.23 Å and 1 Li at 3.18 Å", "P2": "3 P at 2.23 Å and 1 Li at 3.10 Å", "P3": "2 P at 2.18 Å (103° apart) and 2 Li at 2.54 and 2.55 Å", "P4": "3 P (1 at 2.18 and 2 at 2.23 Å) and 1 Li at 3.08 Å", "P5": "3 P (1 at 2.18 and 2 at 2.23 Å) and 1 Li at 2.65 Å"}, "shortest_distances_of_other_pairs_Å": {"Li–Li": 3.71}, "lowest_mixture_of_other_formulas": [{"formula": "LiP7", "space_group": "I4_1/acd", "share_of_atoms": 0.533, "formation_energy_eV_per_atom": -0.205, "structure_is_from": "the Materials Project"}, {"formula": "Li3P11", "space_group": "Cm", "share_of_atoms": 0.467, "formation_energy_eV_per_atom": -0.334, "structure_is_from": "OQMD"}], "energy_above_that_mixture_meV_per_atom": 13}, "measured": ["Measured at an unlisted temperature: a = 10.439 Å, b = 6.584 Å and c = 6.545 Å (Naturwissenschaften 59, 78, 1972; COD 1540872). The relaxed volume is 3.1% larger. In the measured cell, the relaxed fractional coordinates put the farthest atom 0.38 Å from its measured place. One P atom's nearest Li in the measured crystal lies at 2.69 Å, and in the relaxed one those two lie 3.08 Å apart. Either the calculation or the measurement may be at fault, since published coordinates are often much less sure than the cell.", "Measured: volume 18.74 Å³/atom (diffraction)."], "notes_on_the_results": {"notes": ["DFT reaches this structure both by itself and after a learned potential has taken the relaxation's first steps. No distortion of lower symmetry was looked for, except any that an order of spins or orbitals brings, so the crystal may be unstable against one.", "Through its 6 P, Li shares corners with 2 Li (Li–P–Li 94°).", "Another structure of this formula, one built by analogy in space group Pnma, lies 18 meV per atom above the crystal.", "No moments survive from a start with parallel spins.", "The band gap is direct, at a point near k = (0.21, 0.36, 0). Here k is in the reciprocal axes of the conventional cell."]}, "run_times": {"relaxation_and_ground_state": ["r²SCAN single point, 2 runs (24 atoms, 24 k-points, spin-polarised): 25 to 27 s each on 4 vCPUs (AMD EPYC).", "r²SCAN single point (24 atoms, 90 k-points): 13 s on 16 vCPUs (AMD EPYC).", "r²SCAN relaxation, 2 runs (24 atoms): 10 s (18 k-points, 6 steps) and 22 s (24 k-points, 9 steps) on 16 vCPUs (AMD EPYC).", "r²SCAN single point with band energies, 3 runs (24 atoms, 24 k-points): from 13 s (bands at 43 k-points) to 17 s (bands at 50 k-points) on 16 vCPUs (AMD EPYC), summing to 45 s.", "Together these used 27 vCPU-minutes."]}}